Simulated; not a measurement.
{"formula": "NaPuWO4(SeO4)", "space_group": "I-4", "property": "magnetic ground state among collinear orders", "method": {"name": "r²SCAN", "program": "dft", "known_error": "On compounds of Ce, Yb and the actinides in our tests, it told rightly whether a magnet has a net moment or is an antiferromagnet in 29 of 41, and gave moments to 30 of 43 that have no magnetic order."}, "notes": ["The moments are spins alone, and a site's is that within a sphere whose radius is about 0.4 of its atom's shortest bond.", "The values with spin–orbit coupling rest on a further run, with no atom moved and the spins started along c. All the others leave it out. A small change in an actinide's spin doesn't show that the coupling matters little.", "A partly filled 5f shell has several states in r²SCAN, and a calculation can end in one that is up to 0.1 eV per atom above the lowest, with another gap and another ranking of the magnetic orders.", "The moments on plutonium are the spins alone, without the orbital moment, which opposes the spin and is usually as large or larger. The real moments on plutonium, and their order, may be quite different, or they may vanish. With five 5f electrons plutonium's real moment is about 1 μB at most, and with six it is zero, so a larger spin here doesn't mean a larger real moment.", "r²SCAN puts the filled 5f levels of plutonium too high and the empty ones too low, so the real gap may be much wider than r²SCAN's, as it was by 1.5 to 2 eV in our tests of three dioxides.", "With spin–orbit coupling a gap in r²SCAN is usually too narrow, so it needn't be nearer the real one than the gap without."], "caution": "Some of these results are doubtful; see the notes after them.", "structure": {"cell": {"a": 5.239, "c": 11.532}, "sites": [["Na", "2a", 0, 0, 0], ["Pu", "2c", 0, 0.5, 0.25], ["W", "2b", 0, 0, 0.5], ["Se", "2d", 0, 0.5, 0.75], ["O", "8g", 0.1314, 0.2524, 0.4146], ["O", "8g", 0.1439, 0.7204, 0.8291]], "relaxed_in": "r²SCAN", "starting_structure": "a calculated one from the Open Quantum Materials Database"}, "values": {"magnetic_order": "ferromagnetic", "kind_of_order_is_decided_in_this_method": false, "net_moment_μB_per_formula_unit": 5.0, "magnetisation_T": 0.37, "site_moments_μB": {"Pu": 4.45}, "with_spin_orbit": {"sizes_of_spin_moments_μB": {"Pu": 4.27}, "net_spin_moment_μB_per_formula_unit": 4.84}, "without_it_on_the_same_k_points": {"sizes_of_spin_moments_μB": {"Pu": 4.45}, "net_spin_moment_μB_per_formula_unit": 5.0}, "list_of_orders": [{"order": "parallel spins", "energy_meV_per_magnetic_atom": 0}, {"order": "spins opposed in none of the Pu–Pu pairs at 5.24 Å and all at 6.85 Å", "energy_meV_per_magnetic_atom": 0.3}, {"order": "spins opposed in all of the Pu–Pu pairs at 5.24 Å and half at 6.85 Å", "energy_meV_per_magnetic_atom": 0.7}, {"order": "spins opposed in half of the Pu–Pu pairs at 5.24 Å and half at 6.85 Å", "energy_meV_per_magnetic_atom": 1.2}]}, "ground_state": {"method": "r²SCAN", "program": "dft", "energy_above_hull_meV_per_atom": 72}, "notes_on_the_results": {"notes": ["By their coarse meshes of k-points, the list's energies can be several meV off.", "The runs in the list of orders may have filled the orbitals otherwise than the ground state, in which case their energies don't measure only the coupling of its spins.", "The magnetic order is undecided, since the lowest states are too close to rank with confidence. One of them has opposed spins and no net moment, and the values are for another.", "This is the lowest state found from 11 collinear starts. The list's distances and energies, per Pu, are from rougher runs with fewer k-points, on one structure close to the final one. With the two compared states relaxed and with the full k-points, the best other state (spins opposed in all of the pairs at 5.24 Å and half at 6.85 Å) lies 0.4 meV per Pu higher. In the rougher runs, an opposed order at +1.2 meV per Pu has a gap in r²SCAN that is 0.22 eV wider than parallel spins'. The list leaves out further states, from +7.7 up.", "Parallel spins gain 212 meV per Pu on leaving the crystal's symmetry, under which the electrons share a degenerate level's orbitals equally. That comes from filling some of those orbitals rather than others, together with the distortion, and mostly from the filling if the atoms hardly move.", "Spin–orbit coupling, which the search of orders leaves out, splits an f shell's levels by itself, so the real crystal may gain nothing by distorting.", "A distortion to a lower symmetry strains the crystal by up to 0.2% and shifts atoms by up to 0.01 Å, which is averaged out in the structure that is given.", "A run with spin–orbit coupling can settle in several states, so it was started both afresh and from the saved density of a run without the coupling. The start from the density gives the values with the coupling, since it ended 145 meV per Pu atom below the fresh start, which had no gap, or one under 0.05 eV. These starts can't rule out a still lower state. Each run that read the density was on the DFT code, and its time includes a repeat of the run that saved it."]}}